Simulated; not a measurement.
{"formula": "RhRuF6", "space_group": "R-3", "property": "altermagnetism and spin splitting", "method": {"name": "r²SCAN", "program": "dft", "known_error": "Its classing of a given order agreed with a second analysis for all 137 antiferromagnets in our tests, so it is as sure as the calculated order and structure."}, "notes": ["These values belong to the calculated collinear order, which may well not be the real one, and another order would have others.", "The remaining notes are on the crystal's structure and ground state.", "r²SCAN can choose the wrong magnetic order, or give one to a crystal that really has none."], "caution": "The crystal's structure or ground state is in some doubt; see the notes after the results.", "structure": {"cell": {"a": 4.935, "c": 13.653}, "sites": [["Rh", "3a", 0, 0, 0], ["Ru", "3b", 0, 0, 0.5], ["F", "18f", 0.0048, 0.3414, 0.2508]], "relaxed_in": "r²SCAN", "starting_structure": "a calculated one from the Open Quantum Materials Database"}, "values": {"is_altermagnet": false, "largest_spin_moment_within_a_sphere_μB": 0.66}, "ground_state": {"method": "r²SCAN", "program": "dft", "energy_above_hull_meV_per_atom": 0, "magnetic_order": "antiferromagnetic", "kind_of_order_is_decided_in_this_method": false}, "notes_on_the_results": {"notes": ["In the calculated order, spins are opposed in 2/3 of the Ru–Ru pairs at 4.94 Å and in 2/3 at 5.37 Å. The real crystal's pattern can be another.", "It isn't an altermagnet, since a translation takes one spin's atoms to the other's, which makes the two spins' bands the same at every k-point. None of the orders that were searched is one.", "The remaining notes are on the crystal's structure and ground state.", "The magnetic order is undecided, since the lowest states are too close to rank with confidence.", "Without a U, the gap in r²SCAN of a compound with moments on an open d shell can be several times too narrow.", "The ground state leaves out spin–orbit coupling, which is strong on Ru, and can change or remove the moments, and with them the order and any gap."]}}